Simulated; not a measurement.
{"formula": "CdIn2O4", "space_group": "Fd-3m", "property": "relaxed structure and ground state", "method": {"name": "rev-vdW-DF2", "program": "VASP 6.6.1", "in_general": "The crystal is relaxed with density functional theory in VASP, a plane-wave PAW code, using rev-vdW-DF2, a nonlocal van der Waals functional, with spin. DFT starts from a learned potential's guess (PET-MAD or PET-OMat) where that lies near the starting structure, and from the starting structure too where the guess goes far. A few collinear magnetic orders are tried wherever a moment survives, and the relaxation keeps the starting symmetry unless such an order lowers it. All this is at 0 K, for perfectly ordered crystals, without zero-point energy, spin–orbit coupling or a Hubbard U. VASP gives the energies, forces and stresses, and our own optimiser moves the atoms and the cell, with the stress corrected for the finite cutoff.", "caveats": ["It is calculated as a normal spinel, with all the Cd on the tetrahedral sites. Real samples can be partly inverted."]}, "values": {"volume_Å3_per_atom": 14.14, "density_g_per_cm3": 6.81, "formation_energy_eV_per_atom": -1.57, "band_gap_eV": 0.94, "least_direct_gap_eV": 1.0, "magnetic_order": "none"}, "structure": {"origin_choice": 2, "cell": {"a": 9.251}, "sites": [["Cd", "8a", 0.125, 0.125, 0.125], ["In", "16d", 0.5, 0.5, 0.5], ["O", "32e", 0.2629, 0.2629, 0.2629]], "relaxed_in": "rev-vdW-DF2", "starting_structure": "a measured one from the Crystallography Open Database", "before_relaxation": {"space_group": "Fd-3m", "origin_choice": 2, "cell": {"a": 9.166}, "sites": [["Cd", "8a", 0.125, 0.125, 0.125], ["In", "16d", 0.5, 0.5, 0.5], ["O", "32e", 0.26, 0.26, 0.26]]}}, "measured": ["Measured at an unlisted temperature: a = 9.166 Å (Zeitschrift für Kristallographie 140, 410, 1974; COD 8104161). The relaxed volume is 2.8% larger. In the measured cell, the relaxed fractional coordinates put every atom within 0.05 Å of its measured place."], "notes_on_the_results": {"notes": ["Relaxed CdIn₂O₄: space group Fd-3m, 14 atoms in the primitive cell, 14.14 Å³ per atom, 6.81 g/cm³", "Neighbours: Cd has 4 O at 2.21 Å [CdO₄ tetrahedron]. In has 6 O at 2.20 Å [InO₆ octahedron, angles 84 to 96°]. O has 3 In at 2.20 Å and 1 Cd at 2.21 Å. The shortest In–In distance is 3.27 Å and Cd–In 3.84 Å.", "Formation energy: −1.570 eV per atom, from hcp Cd (space group P6_3/mmc), tetragonal In (space group I4/mmm) and O₂ molecules.", "Magnetism: no moments survive from a start with parallel spins.", "Band gap (rev-vdW-DF2): 0.94 eV, indirect, from L to Γ. The least direct gap is 1.00 eV, at Γ."]}, "run_times": {"this_calculation": ["VASP, rev-vdW-DF2 single point, 3 runs (14 atoms): from 39 s (3×3×3 k-mesh, spin-polarised, light settings) to 78 s (128 k-points) on 16 vCPUs, summing to 3.1 min.", "The learned potential PET-OMat, finite-difference Hessian to precondition DFT's relaxation (14 atoms): 12 s on 4 vCPUs (AMD EPYC).", "VASP, rev-vdW-DF2 relaxation (14 atoms, 4×4×4 k-mesh, 3 steps): 2.2 min on 16 vCPUs (Intel Xeon).", "VASP, rev-vdW-DF2 single point with band energies (14 atoms, 5×5×5 k-mesh, bands at 46 k-points): 3.4 min on 16 vCPUs (AMD EPYC).", "Together these used 2.3 vCPU-hours."]}}